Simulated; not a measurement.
{"formula": "NiFeCr4S8", "space_group": "F-43m", "property": "relaxed structure and formation energy", "method": {"name": "r²SCAN", "program": "dft", "known_error": "On magnetic metals in our tests, it missed measured formation enthalpies by 0.08 eV per atom and volumes by 2% on average. Its competing phases and elements may have used any of our builds. Put on one zero, their energies agreed within 0.13 meV per atom in nine of ten, but about one magnetic run in fifty ended in another state."}, "notes": ["A learned potential took the relaxation's first steps, and DFT finished it. No distortion of lower symmetry was looked for, except any that an order of spins or orbitals brings, so the crystal may be unstable against one.", "The hull is built from a list of measured and predicted phases of these elements, in the same method. Most of those were relaxed by a learned potential and then loosely by DFT, which in a few left the potential's cell as it was.", "In our tests the cohesive energies of 22 transition metals missed by 0.4 eV per atom on average, and a compound carries its elements' errors in proportion.", "A label such as S1 counts that element's sites, in the structure's order.", "Our list of phases has no other structure of this formula, so none was compared.", "The relaxed crystal is itself among the listed phases, one from the Materials Project.", "r²SCAN can give a metal moments that are too large, or that the real one lacks, and can choose the wrong order."], "caution": "Some of these results are doubtful; see the notes after them.", "values": {"formation_energy_eV_per_atom": -0.918, "energy_above_hull_meV_per_atom": 0, "cohesive_energy_eV_per_atom": 4.27, "band_gap_eV": 0.0, "states_at_fermi_level_per_eV_per_atom": 0.07, "unenhanced_sommerfeld_coefficient_mJ_per_K2_per_mol_of_atoms": 0.16, "density_g_per_cm3": 3.98, "volume_Å3_per_atom": 17.25, "magnetic_order": "ferrimagnetic", "kind_of_order_is_decided_in_this_method": true, "net_moment_μB_per_formula_unit": 6.0, "dimensions_of_bonding": 3, "is_polar": false, "nearest_neighbours_Å": {"Ni–S": 2.26, "Fe–S": 2.27, "Cr–S": 2.39}, "neighbours": {"Ni": "4 S at 2.26 Å [NiS₄ tetrahedron]", "Fe": "4 S at 2.27 Å [FeS₄ tetrahedron]", "Cr": "6 S (3 at 2.39 and 3 at 2.42 Å) [CrS₆ octahedron, angles 85 to 93°]", "S1": "1 Fe at 2.27 Å and 3 Cr at 2.42 Å", "S2": "1 Ni at 2.26 Å and 3 Cr at 2.39 Å"}, "shortest_distances_of_other_pairs_Å": {"Cr–Cr": 3.45}, "lowest_mixture_of_other_formulas": [{"formula": "FeCr2S4", "space_group": "Fd-3m", "share_of_atoms": 0.5, "formation_energy_eV_per_atom": -0.929, "structure_is_from": "the Materials Project"}, {"formula": "NiCr2S4", "space_group": "I4_1md", "share_of_atoms": 0.5, "formation_energy_eV_per_atom": -0.9, "structure_is_from": "our own calculations"}], "energy_above_that_mixture_meV_per_atom": -4}, "structure": {"cell": {"a": 9.885}, "sites": [["Ni", "4a", 0, 0, 0], ["Fe", "4c", 0.25, 0.25, 0.25], ["Cr", "16e", 0.6267, 0.6267, 0.6267], ["S", "16e", 0.3827, 0.3827, 0.3827], ["S", "16e", 0.8682, 0.8682, 0.8682]], "relaxed_in": "r²SCAN", "before_relaxation": {"source": "a calculated one from the Materials Project", "space_group": "F-43m", "cell": {"a": 9.804}, "sites": [["Ni", "4a", 0, 0, 0], ["Fe", "4c", 0.25, 0.25, 0.25], ["Cr", "16e", 0.6285, 0.6285, 0.6285], ["S", "16e", 0.3826, 0.3826, 0.3826], ["S", "16e", 0.8705, 0.8705, 0.8705]]}}, "notes_on_the_results": {"notes": ["The states at the Fermi level are averaged over about 0.1 eV. Its bands overlap so little that this average may be what gives it most of them, so they and the Sommerfeld coefficient are only rough.", "Through its 4 S, Ni shares corners with 12 Cr. Through its 4 S, Fe shares corners with 12 Cr. Through its 6 S, Cr shares edges with 6 Cr, and corners with 3 Ni and 3 Fe.", "The formation energy is relative to ferromagnetic fcc Ni, ferromagnetic bcc Fe, antiferromagnetic bcc Cr and orthorhombic S₈.", "The NiCr₂S₄ in the mixture lies 10 meV per atom below a measured form, which is in space group C2/m (COD 1008079).", "A distortion to a lower symmetry strains the crystal by up to 2.0% and shifts atoms by up to 0.07 Å, which is averaged out in the structure that is given.", "Any gap is under 0.05 eV, as the valence and conduction bands touch or nearly do. They are at most 0.04 eV apart.", "Its bands, in r²SCAN, touch or overlap only slightly, and that functional can close a real gap."]}, "run_times": {"relaxation_and_ground_state": ["The learned potential PET-OMat, first guess at the structure, which DFT may not use (14 atoms): 11 s on 4 vCPUs (AMD EPYC).", "r²SCAN single point, 16 runs (14 atoms, spin-polarised): from 24 s (4×4×4 k-mesh, light settings) to 98 s (192 k-points, light settings) on 4 vCPUs (AMD EPYC), summing to 13 min.", "r²SCAN single point, 4 runs (14 atoms, 6×6×6 k-mesh, spin-polarised, light settings): 24 to 45 s each on 16 vCPUs (AMD EPYC), summing to 2.1 min.", "r²SCAN relaxation, 4 runs (14 atoms, spin-polarised): from 45 s (6×6×6 k-mesh, 4 steps) to 2.5 min (196 k-points, 7 steps) on 16 vCPUs (AMD EPYC), summing to 7.2 min.", "r²SCAN single point, 10 runs (14 atoms, light settings): from 13 s (6×6×6 k-mesh) to 43 s (4×4×4 k-mesh, spin-polarised) on 4 vCPUs (AMD EPYC), summing to 4.7 min.", "r²SCAN single point, 11 runs (spin-polarised): from 17 s (14 atoms, 7×7×7 k-mesh) to 84 s (28 atoms, 108 k-points, light settings) on 16 vCPUs (AMD EPYC), summing to 6.8 min.", "r²SCAN relaxation, 2 runs (spin-polarised, 5 steps): 20 s (14 atoms, 192 k-points) and 2.1 min (28 atoms, 96 k-points) on 16 vCPUs (AMD EPYC).", "r²SCAN single point with band energies, 3 runs (14 atoms, 7×7×7 k-mesh, spin-polarised): from 27 s (bands at 17 k-points) to 76 s (bands at 308 k-points) on 16 vCPUs (AMD EPYC), summing to 2.2 min.", "Together these used 6.7 vCPU-hours."]}}